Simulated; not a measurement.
{"formula": "Na2PbMgF6", "space_group": "R3", "property": "band gap", "method": {"name": "HSE06, without phonons or spin–orbit coupling, but for the values that name the coupling", "program": "dft", "known_error": "In our tests on ten halides of Tl or Pb, HSE06 without spin–orbit coupling missed the measured gap by 0.3 eV on average, either way."}, "notes": ["HSE06's band edges were sought on its k-mesh, at points where the ground state's bands lie at or near their edges, and where its own levels pointed to a narrower gap. So a place that symmetry doesn't fix is usually taken from those bands, and is only rough.", "The change that spin–orbit coupling makes to the gap is from HSE06 made self-consistent with it.", "In our tests on five halides of Tl or Pb, HSE06's gap with the coupling was 0.4 to 1.0 eV narrower than the measured one.", "Coordinates of k are in the reciprocal axes of the conventional cell."], "structure": {"cell": {"a": 5.696, "c": 15.016}, "sites": [["Na", "3a", 0, 0, 0], ["Na", "3a", 0, 0, 0.4893], ["Pb", "3a", 0, 0, 0.2119], ["Mg", "3a", 0, 0, 0.6984], ["F", "9b", 0.0166, 0.2783, 0.6106], ["F", "9b", 0.0145, 0.6377, 0.4309]], "relaxed_in": "r²SCAN", "starting_structure": "a calculated one from the Alexandria database"}, "values": {"band_gap_eV": 6.15, "gap_type": "indirect, but nearly direct", "valence_top_at": "near k = (0.29, −0.11, 1.46)", "conduction_bottom_at": "zone-boundary point k = (0, 0, 1.5)", "least_direct_gap_eV": 6.18, "least_direct_gap_at": "zone-boundary point k = (0, 0, 1.5)", "band_gap_with_spin_orbit_eV": 5.75, "least_direct_gap_with_spin_orbit_eV": 5.78}, "ground_state": {"method": "r²SCAN", "program": "dft", "energy_above_hull_meV_per_atom": 58, "band_gap_eV": 5.23, "band_gap_with_spin_orbit_eV": 4.82, "magnetic_order": "none"}, "run_times": {"this_property": ["HSE06 single point with band energies, 2 runs (10 atoms): 11 s (3×3×3 k-mesh, bands at 4 k-points) and 25 s (50 k-points, bands at 3 k-points) on 16 vCPUs (Intel Xeon).", "HSE06+SOC single point with band energies (10 atoms, 3×3×3 k-mesh, bands at 4 k-points): 3.6 min on 16 vCPUs (Intel Xeon).", "Together these used 67 vCPU-minutes."]}}